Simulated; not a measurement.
{"formula": "Nb3Co5B2", "space_group": "P4/mbm", "property": "magnetic moments under pressure", "method": {"name": "r²SCAN, from cells of slightly less and more volume with the shape and atoms relaxed, at 0 K", "program": "dft", "known_error": "In our tests of r²SCAN on three strongly magnetic metals, the net moment's fall with pressure was within 12% of the measured one in two of them, but three times too small in YFe₂, and in 29 crystals whose d ln m/d ln V was 1 or more, another meta-GGA found no magnetic order in half, and typically differed by a factor of two in the rest."}, "notes": ["The remaining notes are on the crystal's structure and ground state.", "r²SCAN puts the magnetic metals Cr, Fe and Co too low in energy beside many of their compounds, so one that has been made can seem unstable, most of all where that element is among its competing phases.", "r²SCAN can give a metal moments that are too large, or that the real one lacks, and can choose the wrong order."], "caution": "The crystal's structure or ground state is in some doubt; see the notes after the results.", "structure": {"cell": {"a": 8.859, "c": 2.95}, "sites": [["Nb", "2a", 0, 0, 0], ["Nb", "4g", 0.1767, 0.6767, 0], ["Co", "2c", 0, 0.5, 0.5], ["Co", "8j", 0.0673, 0.2244, 0.5], ["B", "4g", 0.3815, 0.8815, 0]], "relaxed_in": "r²SCAN", "starting_structure": "a calculated one from the Materials Cloud three-dimensional crystals database, as copied in the data set Massive Atomic Diversity"}, "values": {"log_moment_slope_with_log_volume": 0.9, "hydrostatic_bulk_modulus_GPa": 241}, "ground_state": {"method": "r²SCAN", "program": "dft", "energy_above_hull_meV_per_atom": 56, "magnetic_order": "ferromagnetic", "kind_of_order_is_decided_in_this_method": false}, "notes_on_the_results": {"notes": ["With 2% less and more volume (steps of 0.02 in ln V), and the shape and atoms relaxed, in the same magnetic order, the pressure changes by +5.01 and −4.61 GPa, which is a bulk modulus of 241 GPa. Each 1% of volume changes a by 0.31% and c by 0.37%.", "The integral of the spin density's size, which is 0.70 μB per atom, changes by −1.80% when squeezed and by +1.81% when stretched, so d ln m/d ln V is 0.90. The net moment changes by −0.055 and +0.046 μB per formula unit.", "The remaining notes are on the crystal's structure and ground state.", "The magnetic order is undecided, since the lowest states are too close to rank with confidence."]}, "run_times": {"this_property": ["r²SCAN relaxation in a fixed cell, 5 runs (20 atoms, 352 k-points, spin-polarised): from 37 s (2 steps) to 74 s (4 steps) on 16 vCPUs (AMD EPYC), summing to 4.2 min."]}}